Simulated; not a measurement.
{"formula": "C2H14CuF8N2O4V2", "space_group": "P-1", "property": "electric field gradients and quadrupole couplings", "method": {"name": "r²SCAN+U+rVV10 (U = 1 eV on V)", "program": "dft", "known_error": "In our tests on 74 crystals, none a known magnet or with a U, 83 quadrupole couplings lay typically 10% from the measured ones, but small ones can be far off, and in four salts with nearly degenerate d orbitals Fe's Mössbauer splittings were mostly 1.6 to 3 times too large."}, "notes": ["The gradients are for atoms at rest. Vzz is the tensor's principal value of largest size. A coupling is the size of eQVzz/h, for the isotope's tabulated quadrupole moment Q (Stone, IAEA, INDC(NDS)-0833, 2021). A site's number counts its element's sites in the structure's order.", "The gradients are those of the magnetic state, whose order, uneven filling of the orbitals or slight distortion can give a site a gradient or an asymmetry that the structure's symmetry forbids. Where it makes a site's atoms differ, the largest is given. An NQR line leaves out the hyperfine field of that order, which would split it.", "Our tests had no ²H, and no ¹⁴N in a molecule. Where water or a CH₃, NH₃ or NH₄ group turns, a measured coupling is an average, and can be far smaller.", "The remaining notes are on the crystal's structure and ground state.", "r²SCAN binds monovalent Cu in oxides too weakly against divalent Cu and the metal, by about 0.1 eV for each Cu atom in our test against measurement. So it makes Cu₂O unstable against CuO and Cu, though the real one is stable.", "r²SCAN+U+rVV10 can choose the wrong magnetic order, or give one to a crystal that really has none."], "caution": "The crystal's structure or ground state is in some doubt; see the notes after the results.", "values": {"sites": {"N": {"Vzz_1e21_V_per_m2": 2.43, "asymmetry": 0.18, "isotope": "14N", "quadrupole_coupling_size_MHz": 1.2, "highest_NQR_line_MHz": 0.955}, "H1": {"Vzz_1e21_V_per_m2": 2.61, "asymmetry": 0.05, "isotope": "2H", "quadrupole_coupling_size_MHz": 0.18, "highest_NQR_line_MHz": 0.138}, "H2": {"Vzz_1e21_V_per_m2": 2.66, "asymmetry": 0.08, "isotope": "2H", "quadrupole_coupling_size_MHz": 0.184, "highest_NQR_line_MHz": 0.141}, "H3": {"Vzz_1e21_V_per_m2": 3.08, "asymmetry": 0.05, "isotope": "2H", "quadrupole_coupling_size_MHz": 0.213, "highest_NQR_line_MHz": 0.162}, "H4": {"Vzz_1e21_V_per_m2": 2.61, "asymmetry": 0.07, "isotope": "2H", "quadrupole_coupling_size_MHz": 0.18, "highest_NQR_line_MHz": 0.138}, "H5": {"Vzz_1e21_V_per_m2": 2.64, "asymmetry": 0.04, "isotope": "2H", "quadrupole_coupling_size_MHz": 0.182, "highest_NQR_line_MHz": 0.139}, "H6": {"Vzz_1e21_V_per_m2": 2.83, "asymmetry": 0.13, "isotope": "2H", "quadrupole_coupling_size_MHz": 0.195, "highest_NQR_line_MHz": 0.153}, "H7": {"Vzz_1e21_V_per_m2": 3.38, "asymmetry": 0.14, "isotope": "2H", "quadrupole_coupling_size_MHz": 0.234, "highest_NQR_line_MHz": 0.183}, "Cu": {"Vzz_1e21_V_per_m2": -19.6, "asymmetry": 0.26, "Vzz_axis": "at 87° to its shortest bond (to O)", "isotope": "63Cu", "quadrupole_coupling_size_MHz": 104, "highest_NQR_line_MHz": 52.8}, "V": {"Vzz_1e21_V_per_m2": 3.4, "asymmetry": 0.4, "isotope": "51V", "quadrupole_coupling_size_MHz": 4.28, "highest_NQR_line_MHz": 0.902}, "C": {"Vzz_1e21_V_per_m2": 3.71, "asymmetry": 0.37}, "O1": {"Vzz_1e21_V_per_m2": -12.6, "asymmetry": 0.57, "isotope": "17O", "quadrupole_coupling_size_MHz": 7.82, "highest_NQR_line_MHz": 2.22}, "O2": {"Vzz_1e21_V_per_m2": -1.44, "asymmetry": 0.16, "isotope": "17O", "quadrupole_coupling_size_MHz": 0.89, "highest_NQR_line_MHz": 0.265}, "F1": {"Vzz_1e21_V_per_m2": 10.8, "asymmetry": 0.35}, "F2": {"Vzz_1e21_V_per_m2": 7.19, "asymmetry": 0.16}, "F3": {"Vzz_1e21_V_per_m2": 6.66, "asymmetry": 0.64}, "F4": {"Vzz_1e21_V_per_m2": 7.56, "asymmetry": 0.1}}}, "structure": {"cell": {"a": 6.631, "b": 6.742, "c": 7.341, "alpha": 82.57, "beta": 67.08, "gamma": 72.39}, "sites": [["N", "2i", 0.0937, 0.4704, 0.2268], ["H", "2i", 0.0317, 0.4069, 0.7974], ["H", "2i", 0.1222, 0.6508, 0.5216], ["H", "2i", 0.1219, 0.3485, 0.1419], ["H", "2i", 0.1664, 0.2799, 0.4547], ["H", "2i", 0.2441, 0.5117, 0.1815], ["H", "2i", 0.2516, 0.8373, 0.6712], ["H", "2i", 0.3164, 0.6766, 0.8288], ["Cu", "1a", 0, 0, 0], ["V", "2i", 0.4491, 0.85, 0.2026], ["C", "2i", 0.0262, 0.407, 0.4384], ["O", "2i", 0.1878, 0.7825, 0.8082], ["O", "2i", 0.3592, 0.884, 0.4368], ["F", "2i", 0.1557, 0.8816, 0.1819], ["F", "2i", 0.2262, 0.2189, 0.8688], ["F", "2i", 0.4469, 0.1362, 0.1156], ["F", "2i", 0.492, 0.5603, 0.179]], "relaxed_in": "r²SCAN+U+rVV10 (U = 1 eV on V)", "starting_structure": "a measured one from the Crystallography Open Database"}, "ground_state": {"method": "r²SCAN+U+rVV10", "program": "dft", "energy_above_hull_meV_per_atom": 83, "magnetic_order": "ferrimagnetic", "kind_of_order_is_decided_in_this_method": false}, "notes_on_the_results": {"notes": ["By Löwdin's projections, Cu's d orbitals hold 9.22 electrons, and dxy + dx²−y² − (dxz + dyz)/2 − dz² is −0.69, with z along the axis of Vzz. These counts move charge from anions to cations, so they compare only between sites with like neighbours, and to about 0.03 electron. A positive imbalance makes Vzz more positive, but uneven p orbitals, which aren't counted, often outweigh it.", "The remaining notes are on the crystal's structure and ground state.", "The magnetic order is undecided, since the lowest states are too close to rank with confidence.", "The electrons with a U may settle in several states, and this is the lowest that a search found in this cell.", "The crystal has moments on Cu, which has no U, and in our tests on such compounds the gap in r²SCAN+U+rVV10 was typically a third of HSE06's."]}, "run_times": {"this_property": ["r²SCAN+U+rVV10 single point with electric field gradients (33 atoms, 140 k-points, spin-polarised): 62 s on 16 vCPUs (AMD EPYC).", "r²SCAN+U+rVV10 single point (33 atoms, 140 k-points, spin-polarised): 95 s on 16 vCPUs (AMD EPYC).", "Together these used 42 vCPU-minutes."]}}